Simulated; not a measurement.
{"formula": "Li2Cu2O(SO4)2", "space_group": "P4_2", "property": "band gap", "method": {"name": "HSE06, without phonons or spin–orbit coupling", "program": "dft", "known_error": "In our tests on nine magnetic oxides of copper, HSE06's gap was always wider than the measured one, by 1.4 eV on average."}, "notes": ["Whether the gap is direct is judged in the zone of the magnetic cell, which is twice as large as the crystal's primitive cell and folds its bands.", "Excitations within a partly filled d shell can absorb light far below this gap.", "The remaining notes are on the crystal's structure and ground state.", "r²SCAN can choose the wrong magnetic order, or give one to a crystal that really has none."], "caution": "The crystal's structure or ground state is in some doubt; see the notes after the results.", "structure": {"cell": {"a": 8.313, "c": 5.072}, "sites": [["Li", "2a", 0, 0, 0], ["Li", "2c", 0, 0.5, 0.2257], ["Cu", "4d", 0.338, 0.4348, 0.2338], ["S", "4d", 0.18, 0.2741, 0.7377], ["O", "2b", 0.5, 0.5, 0.4856], ["O", "4d", 0.0398, 0.1658, 0.7507], ["O", "4d", 0.1698, 0.3657, 0.4855], ["O", "4d", 0.17, 0.3905, 0.9613], ["O", "4d", 0.1846, 0.669, 0.2521]], "relaxed_in": "r²SCAN", "starting_structure": "a calculated one from the Materials Cloud three-dimensional crystals database, as copied in the data set Massive Atomic Diversity"}, "values": {"band_gap_eV": 3.59, "gap_type": "indirect, but nearly direct", "least_direct_gap_eV": 3.61, "sizes_of_the_largest_moments_within_atomic_spheres_μB": {"Cu": 0.74}}, "ground_state": {"method": "r²SCAN", "program": "dft", "energy_above_hull_meV_per_atom": 3, "band_gap_eV": 1.22, "magnetic_order": "antiferromagnetic"}, "notes_on_the_results": {"notes": ["The remaining notes are on the crystal's structure and ground state.", "The crystal's relaxation began in space group P4_2/m with 30 atoms in the primitive cell, and didn't keep that symmetry.", "A non-collinear magnetic order, of which none was calculated, is likely to be lower."]}, "run_times": {"this_property": ["HSE06 single point with band energies (60 atoms, 8 k-points, bands at 3 k-points, spin-polarised): 83 s on 32 vCPUs (AMD EPYC)."]}}